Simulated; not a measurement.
{"formula": "NiRh6Al5", "space_group": "Cmmm", "property": "magnetic moments under pressure", "method": {"name": "r²SCAN, from cells of slightly less and more volume with the shape and atoms relaxed, at 0 K", "program": "dft", "known_error": "In our tests of r²SCAN on three strongly magnetic metals, the net moment's fall with pressure was within 12% of the measured one in two of them, but three times too small in YFe₂, and in 29 crystals whose d ln m/d ln V was 1 or more, another meta-GGA found no magnetic order in half, and typically differed by a factor of two in the rest."}, "notes": ["The remaining notes are on the crystal's structure and ground state.", "r²SCAN can give a metal moments that are too large, or that the real one lacks, and can choose the wrong order."], "values": {"log_moment_slope_with_log_volume": 0.92, "hydrostatic_bulk_modulus_GPa": 214}, "structure": {"cell": {"a": 4.206, "b": 12.586, "c": 5.929}, "sites": [["Ni", "2a", 0, 0, 0], ["Rh", "4l", 0, 0.5, 0.2516], ["Rh", "8n", 0, 0.1677, 0.2506], ["Al", "2d", 0, 0, 0.5], ["Al", "4i", 0, 0.3362, 0], ["Al", "4j", 0, 0.3332, 0.5]], "relaxed_in": "r²SCAN", "starting_structure": "a guess, made by putting other elements into another crystal's structure, and relaxing or resizing it with learned potentials"}, "ground_state": {"method": "r²SCAN", "program": "dft", "energy_above_hull_meV_per_atom": 0, "magnetic_order": "antiferromagnetic"}, "notes_on_the_results": {"notes": ["With 2% less and more volume (steps of 0.02 in ln V), and the shape and atoms relaxed, in the same magnetic order, the pressure changes by +4.48 and −4.09 GPa, which is a bulk modulus of 214 GPa. Each 1% of volume changes a by 0.34%, b by 0.33% and c by 0.34%.", "The integral of the spin density's size, which is 0.15 μB per atom, changes by −1.89% when squeezed and by +1.81% when stretched, so d ln m/d ln V is 0.92."]}, "run_times": {"this_property": ["r²SCAN relaxation in a fixed cell, 8 runs (24 atoms, 270 k-points, spin-polarised): from 59 s to 88 s (both of those: 3 steps) on 16 vCPUs (AMD EPYC), summing to 10 min."]}}